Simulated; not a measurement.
{"formula": "ZrCu2Zn10", "space_group": "Fmmm", "property": "electric field gradients and quadrupole couplings", "method": {"name": "r²SCAN", "program": "dft", "known_error": "In our tests on 74 crystals, 83 quadrupole couplings of various elements lay typically 10% from the measured ones, and within 25% four times in five, though small ones can be far off."}, "notes": ["The gradients are for atoms at rest. Vzz is the tensor's principal value of largest size. A coupling is the size of eQVzz/h, for the isotope's tabulated quadrupole moment Q (Stone, IAEA, INDC(NDS)-0833, 2021). A site's number counts its element's sites in the structure's order."], "caution": "Some of these results are doubtful; see the notes after them.", "structure": {"cell": {"a": 4.986, "b": 12.133, "c": 12.144}, "sites": [["Zr", "4a", 0, 0, 0], ["Cu", "8e", 0.25, 0.25, 0], ["Zn", "8d", 0.25, 0, 0.25], ["Zn", "16m", 0, 0.1087, 0.3951], ["Zn", "16m", 0, 0.1776, 0.1705]], "relaxed_in": "r²SCAN", "starting_structure": "a calculated one from the Alexandria database"}, "values": {"sites": {"Zr": {"Vzz_1e21_V_per_m2": -2.51, "asymmetry": 0.33, "isotope": "91Zr", "quadrupole_coupling_size_MHz": 10.7, "highest_NQR_line_MHz": 3.14}, "Cu": {"Vzz_1e21_V_per_m2": 1.59, "asymmetry": 0.83, "Vzz_axis": "along c", "isotope": "63Cu", "quadrupole_coupling_size_MHz": 8.45, "highest_NQR_line_MHz": 4.69}, "Zn1": {"Vzz_1e21_V_per_m2": 2.0, "asymmetry": 0.57, "isotope": "67Zn", "quadrupole_coupling_size_MHz": 5.89, "highest_NQR_line_MHz": 1.67}, "Zn2": {"Vzz_1e21_V_per_m2": 2.75, "asymmetry": 0.47, "isotope": "67Zn", "quadrupole_coupling_size_MHz": 8.12, "highest_NQR_line_MHz": 2.34}, "Zn3": {"Vzz_1e21_V_per_m2": 3.09, "asymmetry": 0.46, "isotope": "67Zn", "quadrupole_coupling_size_MHz": 9.1, "highest_NQR_line_MHz": 2.63}}}, "ground_state": {"method": "r²SCAN", "program": "dft", "energy_above_hull_meV_per_atom": 3, "magnetic_order": "none"}, "notes_on_the_results": {"notes": ["By Löwdin's projections, Cu's d orbitals hold 9.81 electrons, and dxy + dx²−y² − (dxz + dyz)/2 − dz² is −0.02, with z along the axis of Vzz. These counts move charge from anions to cations, so they compare only between sites with like neighbours, and to about 0.03 electron. A positive imbalance makes Vzz more positive, but uneven p orbitals, which aren't counted, often outweigh it.", "At Zr, Zn1, Zn2 and Zn3, a coarser mesh of k-points may change the gradient by up to a quarter, or by 0.04 × 10²¹ V/m² where it is small.", "Where the asymmetry is near 1, Vzz's sign and axis say little."]}, "run_times": {"this_property": ["r²SCAN single point with electric field gradients, 2 runs (13 atoms): 13 s (500 k-points) and 22 s (1,215 k-points) on 16 vCPUs (AMD EPYC).", "r²SCAN single point (13 atoms, 500 k-points): 17 s on 16 vCPUs (AMD EPYC).", "Together these used 14 vCPU-minutes."]}}